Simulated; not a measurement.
{"film": "amorphous In–Ga oxide (In:Ga = 3:1)", "defect": "one H in an oxygen vacancy", "method": "Plane-wave PAW DFT in VASP 6.6.1, with the potentials In_d, Ga_d_GW, Zn, O and H, at 450 eV, in a periodic amorphous cell of about 72 metal atoms, made self-consistent at the one k-point (¼, ¼, ¼). Each run begins with a rough one in PBEsol, which in a charged cell gives a BRMIX warning, as it starts from neutral atoms. Every run is a single point at a structure that r²SCAN relaxed in our DFT code, in a cell that a learned potential had quenched. A defect's structure is a minimum from a search about one site. It needn't be the lowest there, nor its charge the stable one. The cell has one defect for about 100 O, and a uniform background cancels any charge. Its O are matched to the perfect film's by the least movement, which also names any vacant site, and a distance from the defect is from the nearest of that site and its H. r²SCAN and LAK are meta-GGAs, and HSE06 is a screened hybrid. A shift is a core electron's binding energy, as XPS sees it, less its element's mean in the perfect cell. An initial-state shift has no hole, and is that of the depth of r²SCAN's 1s level, for the metals too. A shift with the hole comes from the cost in total energy of taking an electron from one atom's O 1s, In 3d, Ga 2p or Zn 2p shell and out of the cell, while the valence electrons relax, without spin, and the atoms and the other core electrons are held. That cost less the 1s level's depth is set against its mean over eight O, or two atoms of that metal, drawn at random from the perfect cell, and the difference is added to the initial-state shift. A defect's cell is aligned with the perfect one on the levels of the half of the atoms that lie furthest from the defect. The atoms described are any hydroxyl's O, the nearest metal to any H on metal and, where electrons are trapped, the nearby metal or pair of metals whose spheres gain most s electrons in r²SCAN. Beside an H, those must also match the metals that hold the electrons in our DFT code. If that leaves no O or no metal, the most changed one is added, which is that within 4 Å whose 1s level the defect moves most, up or down. In, Ga and Zn count as bonded to O within 2.65, 2.35 and 2.5 Å, and to H within 2.45, 2.2 and 2.25, and H to O within 1.3.", "film's_making": "The film is modelled by 8 cubic, periodic and stoichiometric cells of 180 atoms, with no surface and no hydrogen of their own. A learned potential cooled each from a melt, at 10 K/ps from 1,900 to 700 K, at no pressure. r²SCAN relaxed the cells to zero pressure, though a cube keeps a shear stress of about 1 GPa, and aged them: it put a vacancy (neutral, and +2) or a proton at each O, or a hydride beside each metal atom, relaxed, undid that and relaxed again, and kept any form that was over 0.04 eV lower with no O–O or metal–metal bond. A wider search can still find lower ones. A sputtered or ALD film isn't made so, and its structure may differ.", "known_errors": "An initial-state shift can have the wrong sign beside a defect: in our first 450 or so defects, r²SCAN's hole added 0.4 to 1.0 eV at a hydroxyl, and took 0.3 to 1.0 eV from a metal with trapped electrons, 0.2 ± 0.1 from a hydride's metal and 0.1 ± 0.2 from an O beside a vacancy. Beside a charged defect that was alone, with no free carriers, the shifts would be roughly 0.2 eV higher for each positive charge and lower for each negative one, which can be 100% of them, and that isn't added. The few drawn atoms leave the zero of the shifts with a hole unsure by about 0.04 eV, or 8% of a shift of 0.5 eV. In five defects' cells, a cutoff of 600 eV or four k-points moved r²SCAN's shifts by at most 0.01 eV, or 2% of their mean size. Between gases, such shifts were within about 5% of those of PySCF with all electrons, though each metal had only two or three gases. No larger cell was tried, and no second code has repeated a film.", "lab_check": "Against hydroxyls' measured O 1s shifts in eight crystalline hydroxides and oxyhydroxides, r²SCAN's were 14% (0.16 eV) off on average, mostly too small, which passes our bar of 25%. LAK's and HSE06's were 12% off. In amorphous InGaZnO₄, ZnGa₂O₄ and ZnAl₂O₄, seven separations of O 1s from a metal's line, less the same in that metal's own oxide, were 92% (0.23 eV) off in r²SCAN, which misses that bar, though the sources themselves scatter by 0.1 to 0.3 eV. The shifts of metal–metal bonds in GaSe and InSe had the right sign and were 33% too small, but are too few for a test. No shift at a vacancy or a hydride was checked.", "series": "XPS shifts: single H atoms in oxygen vacancies in amorphous In–Ga oxide (In:Ga = 3:1)", "cell": {"name": "cell 2, site 144", "atoms_with_no_defect": "In54 Ga18 O108", "side_Å": 13.36, "film's_density_g/cm³": 6.51}, "charge": "−1", "hydrogen_is": "H on metal", "metals_about_the_vacant_site_in_the_perfect_film": "In3Ga", "atoms_within_4_Å_of_the_defect_or_described_below,_by_their_numbers_in_this_cell,_xyz_in_Å": "the vacant site: 0.20 -0.14 0.15; H 179: 0.00 0.00 0.00; Ga 66: 1.33 0.64 -0.72; In 33: -1.24 -1.82 -0.49; In 13: -0.69 2.17 1.02; O 139: 0.12 -2.58 0.82; O 89: 2.74 -0.10 0.24; O 112: -1.47 2.04 -0.94; O 146: 1.09 2.44 -0.38; O 159: 1.31 0.44 -2.52; In 8: 2.20 -2.24 0.79; O 98: -2.84 -0.58 -1.08; O 93: 0.59 1.92 2.60; O 78: -2.27 -1.57 1.65; O 104: -0.53 -2.19 -2.47; O 109: 0.87 -1.08 3.34; Ga 62: -2.61 1.04 -1.92; O 133: 2.50 -2.14 -1.35; O 111: -2.63 1.80 1.63; In 10: -0.65 -2.45 2.83; In 3: 1.42 -1.54 -3.13; Ga 65: 0.28 0.61 3.87; In 32: 2.22 -4.75 2.01", "about_this_form": ["In r²SCAN this form's highest filled level lies over the conduction edge or within 0.3 eV of it, so in a larger cell the band may take its electrons.", "Its H is bonded as at charge +1, and metals nearby trap the two further electrons. Except in Ga-rich films with no In, such forms nearly always lie over their site's form at +1 in HSE06, even with the Fermi level at the conduction edge."], "atoms": [{"line": "O 1s of atom 109", "is": "the most changed O within 4 Å", "neighbours_(and_how_many_O_each_metal_has)": "Ga at 1.86 Å (4 O), In at 2.11 Å (5 O), In at 2.12 Å (6 O)", "from_the_defect_Å": 3.4, "in_the_perfect_film": "Ga at 1.90 Å (4 O), In at 2.13 Å (6 O), In at 2.13 Å (5 O), In at 2.49 Å (6 O)", "moved_from_there_Å": 0.13, "initial-state_shift_in_r²SCAN_eV": 0.07, "of_which_the_change_from_the_perfect_film_eV": -0.56, "shift_with_the_hole_eV": {"r²SCAN": 0.12, "LAK": 0.11, "HSE06": 0.09}}, {"line": "Ga 2p of atom 66", "is": "the nearest metal to an H on metal", "neighbours": "O at 1.81, 1.85 and 1.86 Å; H at 1.64 Å; nearest metal In at 3.07 Å", "from_the_defect_Å": 1.63, "in_the_perfect_film": "O at 1.78, 1.82, 1.86 and 1.91 Å; nearest metal In at 2.93 Å", "moved_from_there_Å": 0.31, "initial-state_shift_in_r²SCAN_eV": 0.27, "of_which_the_change_from_the_perfect_film_eV": 0.23, "shift_with_the_hole_eV": {"r²SCAN": 0.05, "LAK": 0.07, "HSE06": 0.05}}, {"line": "In 3d of atom 8", "is": "a metal with a share of the trapped electrons", "neighbours": "O at 2.11, 2.17, 2.28 and 2.58 Å; nearest metal In at 2.79 Å", "from_the_defect_Å": 2.97, "in_the_perfect_film": "O at 2.07, 2.19, 2.20, 2.21, 2.31 and 2.49 Å; nearest metal Ga at 2.93 Å", "moved_from_there_Å": 0.93, "s_electrons_gained_in_r²SCAN": 0.16, "initial-state_shift_in_r²SCAN_eV": 0.28, "of_which_the_change_from_the_perfect_film_eV": -0.33, "shift_with_the_hole_eV": {"r²SCAN": -0.54, "LAK": -0.57, "HSE06": -0.63}}, {"line": "In 3d of atom 32", "is": "a metal with a share of the trapped electrons", "neighbours": "O at 2.12, 2.22, 2.24, 2.27 and 2.61 Å; nearest metal In at 2.79 Å", "from_the_defect_Å": 5.37, "in_the_perfect_film": "O at 2.13, 2.14, 2.19, 2.21, 2.23 and 2.60 Å; nearest metal Ga at 3.13 Å", "moved_from_there_Å": 0.24, "s_electrons_gained_in_r²SCAN": 0.12, "initial-state_shift_in_r²SCAN_eV": 0.26, "of_which_the_change_from_the_perfect_film_eV": -0.28, "shift_with_the_hole_eV": {"r²SCAN": -0.45, "LAK": -0.5, "HSE06": -0.53}}], "other_atoms_within_4_Å": {"columns": "the atom (and its neighbours), its distance from the defect in Å, its initial-state shift in r²SCAN, and the change in that from the perfect film, in eV", "rows": ["In 33 (5 O and 1 H, was 6 O) 2.25 0.08 -0.20", "In 13 (5 O, was 6 O) 2.49 0.29 0.24", "O 139 (In3, was In4) 2.53 -0.45 -0.54", "O 89 (In3Ga) 2.54 0.38 0.09", "O 112 (In2Ga) 2.69 -0.16 0.20", "O 146 (In3Ga) 2.70 0.39 0.07", "O 159 (In2Ga) 2.88 -0.03 -0.07", "O 98 (In2Ga) 3.09 0.13 0.30", "O 93 (InGa2) 3.22 0.13 0.09", "O 78 (In4) 3.22 0.00 -0.19", "O 104 (In3) 3.35 -0.21 -0.09", "Ga 62 (4 O) 3.40 -0.11 0.14", "O 133 (In4) 3.40 -0.22 -0.02", "O 111 (In3) 3.58 0.19 0.12", "In 10 (6 O) 3.65 -0.42 -0.23", "In 3 (5 O) 3.77 -0.19 -0.10", "Ga 65 (4 O) 3.79 -0.33 -0.12"]}, "initial-state_shifts_in_r²SCAN_of_the_cell's_107_O": {"mean_change_from_the_perfect_film_of_the_12_within_4_Å_eV": -0.05, "greatest_eV": {"here": 0.71, "at_the_same_sites_in_the_perfect_film": 0.83}, "number_over_+0.8_eV": {"here": 0, "at_the_same_sites_in_the_perfect_film": 1}}, "rough_addition_to_the_shifts_beside_the_defect_if_it_were_alone,_with_no_background_or_free_carriers,_as_a_point_charge_in_the_film's_calculated_static_permittivity_eV": -0.17, "mean_seconds_for_one_hole_on_16_vCPUs,_with_the_last_two_starting_from_r²SCAN's_orbitals": {"the start in PBEsol": 286, "r²SCAN": 402, "LAK": 670, "HSE06": 2480}, "run_times": ["r²SCAN ground state, with core levels and field gradients, in VASP, 2 runs (180 atoms): 739 to 845 s each on 16 vCPUs (AMD EPYC).", "single points with a core hole in r²SCAN, then LAK, then HSE06, in VASP, 4 runs (180 atoms): 3,335 to 4,516 s each on 16 vCPUs (AMD EPYC, Intel Xeon).", "LAK ground state, with core levels and field gradients, in VASP (180 atoms): 1,052 s on 16 vCPUs (AMD EPYC).", "HSE06 ground state, with core levels and field gradients, in VASP (180 atoms): 2,970 s on 16 vCPUs (Intel Xeon)."]}